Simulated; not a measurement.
{"formula": "Li3Ni2CoO6", "space_group": "C2/m", "property": "magnetic ordering temperature, exchange couplings and magnons", "method": {"name": "r²SCAN+U (U = 2.4 eV on Ni and 2.3 eV on Co) fit to collinear orders' energies, with a classical Monte Carlo", "program": "The DFT code and UppASD 6.0.2", "known_error": "On oxides and fluorides with a U it was mostly too low, and came within a quarter of the measured ordering temperature for 7 of 9 in our first test but only 1 of 11 in a second, where it gave 0.1 to 2 times the measured one, and it was far too high for a ferromagnetic iodide."}, "notes": ["The couplings are from the energies of collinear orders, with the relaxed crystal held. 20 runs were made, in cells of up to 24 atoms. The k-meshes have 90 to 192 points.", "The magnons are from linear spin-wave theory without anisotropy.", "The Curie–Weiss temperature is much rougher than an ordering temperature, and can have the wrong sign where couplings compete.", "A coupling's neighbours are the number of such pairs that an atom of its first site has, on average.", "With the same couplings, quantum spins S would have mean-field and Curie–Weiss temperatures (S + 1)/S times as large as these classical ones.", "With a U the couplings and magnons may still be too strong. Classical spins order too low, which can hide that in the temperature.", "The remaining notes are on the crystal's structure and ground state.", "In our tests on oxides, the gap in r²SCAN with a U missed measured ones by 0.5 eV on average, and was about as often too wide as too narrow.", "r²SCAN+U can choose the wrong magnetic order, or give one to a crystal that really has none."], "caution": "Some of these results are doubtful; see the notes after them.", "structure": {"cell": {"a": 12.913, "b": 2.787, "c": 5.667, "beta": 103.15}, "sites": [["Li", "2a", 0, 0, 0], ["Li", "4i", 0.3411, 0, 0.6745], ["Ni", "4i", 0.3368, 0, 0.1644], ["Co", "2c", 0, 0, 0.5], ["O", "4i", 0.1536, 0, 0.6019], ["O", "4i", 0.1693, 0, 0.066], ["O", "4i", 0.4986, 0, 0.7296]], "relaxed_in": "r²SCAN+U (U = 2.4 eV on Ni and 2.3 eV on Co)", "starting_structure": "a calculated one from the Materials Project"}, "values": {"neel_temperature_K": 44, "mean_field_temperature_K": 57, "curie_weiss_temperature_K": 24, "model_keeps_the_order": true, "magnon_bandwidth_meV": 48, "fastest_magnon_speed_km_per_s": 7.1, "slowest_magnon_speed_km_per_s": 4.5, "mean_spins_with_what_they_induce_μB": {"Ni": 1.0}, "chief_couplings": [{"pair": "Ni–Ni", "distance_Å": 2.79, "neighbours": 2, "spins": "parallel", "J_meV": 2.07}, {"pair": "Ni–Ni", "distance_Å": 2.92, "neighbours": 2, "spins": "opposed", "J_meV": -1.86}, {"pair": "Ni–Ni", "distance_Å": 4.99, "neighbours": 1, "spins": "parallel", "J_meV": 0.47}, {"pair": "Ni–Ni", "distance_Å": 5.71, "neighbours": 2, "spins": "parallel", "J_meV": 1.86}, {"pair": "Ni–Ni", "distance_Å": 5.71, "neighbours": 2, "spins": "parallel", "J_meV": 0.84}, {"pair": "Ni–Ni", "distance_Å": 6.31, "neighbours": 4, "spins": "parallel", "J_meV": 0.1}, {"pair": "Ni–Ni", "distance_Å": 6.6, "neighbours": 4, "spins": "opposed", "J_meV": -0.14}]}, "ground_state": {"method": "r²SCAN+U", "program": "dft", "energy_above_hull_meV_per_atom": 14, "magnetic_order": "antiferromagnetic"}, "notes_on_the_results": {"notes": ["They are fitted to E = −Σ J e·e over pairs of unit vectors, so a positive J favours parallel spins. There are 10 couplings, out to 6.6 Å, which take in those of longer bonds. Of the couplings, 3 are too small to tell from none, and taken as none. The fit has no separate term for 3 bonds within that reach, the shortest at 4.91 Å, so their couplings are either missing or taken in by others. The model lacks a coupling between spins two steps apart along a row of neighbours, at 5.6 Å, which no order in a merely doubled cell can show. The fit misses the energies by 0.20 meV per spin, where those energies span 12 meV per spin. So large a misfit could hide weak couplings that matter, so the results are rough.", "All of one atom's couplings add up to: Ni +14.7 meV. In such a sum each counts as positive where it favours this order. In the model, parallel spins lie 4.3 meV per spin above this order, with the structure held.", "In the model this order is stable against every small turn, so no spiral, canting or other order lies lower. But the coupling that the model lacks, two steps along a row, can turn such an order into a spiral, and usually lowers the ordering temperature. So a spiral isn't ruled out for the crystal."]}, "run_times": {"this_property": ["r²SCAN+U single point, 18 runs (24 atoms, spin-polarised): from 12 s (108 k-points) to 42 s (100 k-points) on 16 vCPUs, summing to 8.6 min.", "r²SCAN+U single point, 2 runs (12 atoms, 192 k-points, spin-polarised): 28 to 48 s each on 4 vCPUs (Intel Xeon).", "UppASD, classical Heisenberg Monte Carlo temperature scan with the model's ground state and spin waves (4 spins and 34 couplings per cell, supercells of some thousands of spins): 17 s on 16 vCPUs (AMD EPYC).", "Together these used 2.4 vCPU-hours."]}}